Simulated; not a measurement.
{"formula": "Nb6SnSb", "space_group": "Pm-3", "property": "Mössbauer parameters", "of": {"nucleus": "121Sb"}, "method": {"name": "r²SCAN", "program": "dft", "known_error": "In our tests its isomer shifts missed 16 measured ones by 0.5 mm/s on average, and its quadrupole couplings missed 83 measured ones of various elements, three of them Sb's, by 10% in the median."}, "notes": ["The parameters are for atoms at rest. Velocities are for the γ ray of 37.13 keV.", "The isomer shift is against InSb, from the density at the nucleus by a straight line that is fitted to the measured shifts of 16 sites. In our tests that line put InSb itself at +0.47 mm/s, and not at zero. How well it ranks similar crystals hasn't been tested.", "The values leave out spin–orbit coupling."], "values": {"sites": {"Sb": {"isomer_shift_mm_per_s": 3.24, "quadrupole_coupling_mm_per_s": 0}}}, "structure": {"cell": {"a": 5.293}, "sites": [["Nb", "6f", 0.253, 0, 0.5], ["Sn", "1a", 0, 0, 0], ["Sb", "1b", 0.5, 0.5, 0.5]], "relaxed_in": "r²SCAN", "starting_structure": "a calculated one, made by putting other elements into a structure from the Materials Project or the Crystallography Open Database and relaxing it with the learned potential PET-OMat"}, "ground_state": {"method": "r²SCAN", "program": "dft", "energy_above_hull_meV_per_atom": 0, "magnetic_order": "none"}, "notes_on_the_results": {"notes": ["By Löwdin's projections, Sb's valence shell holds 1.35 s and 3.47 p electrons. These counts move charge from anions to cations, so they compare only between sites with like neighbours, and to about 0.03 electron. In a few test crystals an s electron was worth about −19 mm/s of shift, and a p electron +1."]}, "run_times": {"this_property": ["r²SCAN single point with electric field gradients (8 atoms, 2,662 k-points): 8 s on 16 vCPUs (AMD EPYC).", "r²SCAN single point with electric field gradients (8 atoms, 1,372 k-points): 15 s on 4 vCPUs (AMD EPYC).", "r²SCAN single point (8 atoms, 686 k-points): 14 s on 4 vCPUs (AMD EPYC).", "Together these used 4.1 vCPU-minutes."]}}